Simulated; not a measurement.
{"fragment": "Cl", "formula": "Cl", "face": "NiAl(110)", "about": "Part of a network of reactions for the thermal atomic layer deposition of NiAl on itself. The slab was cut from the crystal at rev-vdW-DF2's lattice (a = 2.881 Å), and is 6.2 Å thick, with its lowest 50% of atoms held and Al and Ni outermost. In rev-vdW-DF2 it had the lowest surface energy of 8 endings of 5 low-index faces that aren't polar, each in its smallest cell, at chemical potentials midway between those of the film's equilibria with its two neighbouring solids. In rev-vdW-DF2's tests of this slab with Cl, CO and an adatom, a finer k-mesh than the energies' moved an energy of adsorption by up to 0.02 eV (1.2%), a wider cell (where the site was the same) by 0.01 eV (1.1%), and more held layers by 0.04 eV (2.9%), where the percentages are of those energies' mean size.", "method": "Plane-wave PAW DFT. rev-vdW-DF2 made the structures and vibrations, from starts that learned potentials proposed, and r²SCAN+rVV10, optB88-vdW and RPBE are single points on those structures. optB88-vdW is close kin to rev-vdW-DF2, so their agreement shows little, and RPBE has no dispersion, so it binds large fragments too weakly. A star marks what is adsorbed. Each fragment is alone in its cell on a clean face, where a film that grows is crowded and rough. Energies are electronic, with no zero-point energy unless they say so. The slab is Al32Ni32, with its lowest 32 atoms held, in a cell of 0.94 nm² by 20 Å, with a dipole correction. Its k-mesh is 2×2 shifted for structures and 3×3 for energies, which are extrapolated from a Gaussian smearing of 0.2 eV. Each energy had a search for lower electronic states. rev-vdW-DF2's also tested for a magnet, and the other methods have spin only where it found one. Free molecules and solids were relaxed in rev-vdW-DF2 too, in cells and meshes of their own, and each method has one cutoff for them and the slab. Atoms count as bonded within 1.22 times the sum of their covalent radii plus 0.1 Å, and hollows of different stacking aren't told apart. Wavenumbers are with the slab held still, so by the reduced mass the stretch of a bond to one of its atoms is too low, by up to about half where that atom is much the lighter.", "search": "The learned potential PET-MAD relaxed 32 starts, which were made by docking it at random sites. Another learned potential relaxed 48 more starts. DFT relaxed 2 of the proposed structures.", "known_errors": ["Against 9 binding energies of H, O and small molecules on Ru, Rh and Ir, derived from measurements, the mean absolute error was 0.33 eV (29% of the mean size) in rev-vdW-DF2, 0.49 (43%) in r²SCAN+rVV10, 0.33 (29%) in optB88-vdW and 0.29 (25%) in RPBE. In rev-vdW-DF2, all of them were too strong. RPBE's error is mostly that of NH₃ and two alkanes, which it binds too weakly or not at all. In rev-vdW-DF2, 7 differences between them of over 0.2 eV (0.61 on average) were 25% off, and 100% had the right sign. So rev-vdW-DF2 missed our pass mark (0.2 eV and 25%, with differences under 50% off and 85% right in sign). Trends between faces are barely tested. No measured case had a halogen, a precursor or a large ligand, or was on Mo or a compound.", "A random 75 early fragments were searched again, about three times as hard and from another seed. In rev-vdW-DF2 that found a state over 0.1 eV lower (3% of a mean formation energy) in 6 of them, by at most 0.8 eV. The larger ones among them had had about 50 to 65 starts on PET-MAD, where later ones have 112."], "adsorption_energy_eV": {"reaction": "Cl(g) → Cl*", "unpaired_electrons_in_the_gas": 1, "rev-vdW-DF2": -3.32, "r²SCAN+rVV10": -3.45, "optB88-vdW": -3.29, "RPBE": -2.77, "range": "0.68 eV, 21% of their mean size (0.16 eV without RPBE)", "signs": "agree"}, "formation_energy_eV": {"reaction": "HCl(g) → Cl* + 0.5 H2(g)", "rev-vdW-DF2": -1.05, "r²SCAN+rVV10": -1.18, "optB88-vdW": -1.08, "RPBE": -0.57, "range": "0.61 eV, 63% of their mean size (0.13 eV without RPBE)", "signs": "agree"}, "desorption": {"about": "Whole, by detailed balance with an ideal gas, assuming that every collision sticks with no barrier, on 15 sites a nm². It may react sooner. The adsorbate's atoms vibrate harmonically on a rigid slab, with imaginary modes and those under 50 cm⁻¹ raised to that, which understates the entropy of what is loosely bound.", "°C": [200, 300, 400], "rev-vdW-DF2_zero_point_change_on_adsorbing_eV": 0.02, "free_energy_of_adsorption_at_10_Pa_eV": {"rev-vdW-DF2": [-2.35, -2.15, -1.95], "r²SCAN+rVV10": [-2.48, -2.28, -2.08], "optB88-vdW": [-2.31, -2.11, -1.91], "RPBE": [-1.8, -1.6, -1.4]}, "log10_rate_constant_per_s": {"rev-vdW-DF2": [-20.9, -14.8, -10.5], "r²SCAN+rVV10": [-22.3, -15.9, -11.5], "optB88-vdW": [-20.5, -14.5, -10.3], "RPBE": [-15.1, -10.0, -6.4], "range": [7.2, 5.9, 5.1], "range_without_RPBE": [1.8, 1.4, 1.2]}}, "in_rev-vdW-DF2": {"bonded": "Cl to 1 Al and 2 Ni", "bonds_to_the_slab_Å": {"Cl1–Al(s)": [2.32], "Cl1–Ni(s)": [2.52, 2.52]}, "bader_charge_e": -0.7, "work_function_eV": {"clean": 4.89, "with_it": 4.9}, "d_band_centre_of_the_bonded_atoms_when_clean_eV": -1.53, "largest_move_of_a_slab_atom_Å": 0.13, "wavenumbers_cm-1": "74 94 219", "poses_and_their_eV_above_it_on_the_structures_mesh": [["Cl to 1 Al and 2 Ni", 0.0], ["Cl to 2 Al and 1 Ni", 0.02]], "structure_Å": "Cl1 0.00 0.00 1.76; Al(s) 1.22 -0.86 -0.01; Ni(s) -1.42 -0.81 -0.16; Ni(s) 0.29 1.61 -0.16"}, "run_times": ["a search for a fragment's poses with the learned potential PET-MAD (65 atoms): 46 s on 16 vCPUs (AMD EPYC).", "relaxations with a learned potential, and not DFT (65 atoms): 2 s on one shared H100.", "rev-vdW-DF2 relaxation of a slab, 3 runs (64 to 65 atoms): 23 to 40 s each on 16 vCPUs (AMD EPYC).", "rev-vdW-DF2 single point on a slab, with a search for lower electronic states, 4 runs (64 to 65 atoms): 11 to 182 s each on 16 vCPUs (AMD EPYC).", "r²SCAN+rVV10 single point on a slab, with a search for lower electronic states, 2 runs (64 to 65 atoms): 55 to 78 s each on 16 vCPUs (AMD EPYC).", "optB88-vdW single point on a slab, with a search for lower electronic states, 2 runs (64 to 65 atoms): 19 to 28 s each on 16 vCPUs (AMD EPYC).", "RPBE single point on a slab, with a search for lower electronic states, 2 runs (64 to 65 atoms): 16 to 28 s each on 16 vCPUs (AMD EPYC).", "rev-vdW-DF2 force constants of an adsorbate by finite differences in the DFT code (65 atoms): 52 s on 16 vCPUs (AMD EPYC)."]}